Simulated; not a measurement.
{"formula": "LiV3I8", "space_group": "R-3m", "property": "plasma frequency and Fermi velocity", "method": {"name": "r²SCAN+U+rVV10 (U = 1 eV on V)", "program": "The DFT code and BoltzTraP2 26.3.1", "known_error": "In our tests on 28 metals, its plasma frequencies missed the measured ones by 13% in the median and were mostly too high, most of all in the magnets Fe and FeSn, at 1.7 and 2.6 times the measured."}, "notes": ["BoltzTraP2 interpolated the bands from 417 irreducible k-points. The sums over the Fermi surface are at 300 K, without spin–orbit coupling. The plasma frequency is Drude's, unscreened. All electrons are taken to have one mean free path λ, which isn't calculated. Correlations that make electrons heavier are left out.", "These figures depend on the U, and this method can leave a real Mott insulator metallic.", "These are the figures of the magnetic order that is given, and can change much with that order.", "The remaining notes are on the crystal's structure and ground state.", "r²SCAN+U+rVV10 can choose the wrong magnetic order, or give one to a crystal that really has none."], "caution": "The crystal's structure or ground state is in some doubt; see the notes after the results.", "values": {"plasma_frequency_eV": 0.52, "rms_fermi_velocity_1e5_m_per_s": 0.87, "resistivity_times_mean_free_path_1e-16_ohm_m2": 166, "lowest_plasma_frequency_eV": 0.51, "highest_plasma_frequency_eV": 0.54, "resistivity_times_mean_free_path_along_best_axis_1e-16_ohm_m2": 157, "resistivity_times_mean_free_path_along_worst_axis_1e-16_ohm_m2": 171, "spin_polarisation_of_current_percent": 100}, "structure": {"cell": {"a": 8.156, "c": 20.089}, "sites": [["Li", "3a", 0, 0, 0], ["V", "9e", 0.5, 0, 0], ["I", "6c", 0, 0, 0.2526], ["I", "18h", 0.162, 0.838, 0.5869]], "relaxed_in": "r²SCAN+U+rVV10 (U = 1 eV on V)", "starting_structure": "a guess, made by putting other elements into another crystal's structure, and relaxing or resizing it with learned potentials"}, "ground_state": {"method": "r²SCAN+U+rVV10", "program": "dft", "energy_above_hull_meV_per_atom": 4, "magnetic_order": "ferromagnetic"}, "notes_on_the_results": {"notes": ["The plasma frequency is 0.51 eV in the ab plane and 0.54 along c, with a root mean square of 0.52.", "The resistivity times λ is 171 × 10⁻¹⁶ Ω m² in the ab plane and 157 along c, with a harmonic mean of 166.", "The mean plasma frequency is 0.52 eV for the majority spin and 0.00 eV for the minority spin, which add in squares. In these sums the two spins have 0.45 and 0.00 states per eV and atom. With one relaxation time, the current's spin polarisation is 100%, in favour of the majority spin.", "The remaining notes are on the crystal's structure and ground state.", "The ground state's Fermi level lies about 0.2 eV below a gap of about 1.9 eV, with 1 hole between them for every 12 atoms.", "The crystal comes out as a metal with its U, which suits insulators: a U favours moments, and an order of charges or orbitals that would open a gap can be missed."]}, "run_times": {"this_property": ["r²SCAN+U+rVV10 single point with band energies, 7 runs (12 atoms, 400 k-points, spin-polarised): from 29 s (bands at 65 k-points) to 5.5 min (bands at 320 k-points) on 16 vCPUs, summing to 12 min.", "BoltzTraP2, band interpolation and Boltzmann transport, 4 runs (12 atoms, 5 bands): from 3 s (32 irreducible k-points) to 4 s (417 irreducible k-points) on 4 vCPUs (AMD EPYC), summing to 14 s.", "Together these used 3.1 vCPU-hours."]}}